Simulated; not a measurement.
{"formula": "AgIrCl2F4", "space_group": "C2/m", "property": "lattice thermal conductivity", "of": {"temperature_K": 300}, "method": {"name": "the phonons' Boltzmann equation with three-phonon, four-phonon and isotope scattering but none by electrons or spins, and wave-like tunnelling between branches, on forces from r²SCAN", "program": "The DFT code, phono3py 4.13 and FourPhonon 1.3, with our own scripts for the force constants", "known_error": "In our tests near 300 K, some in PBEsol, crystals that were too anharmonic for this method or had imaginary modes came out at 0.3 to 4 times the measured value."}, "notes": ["The crystal is taken as perfectly ordered, and any mixing of its elements on one kind of site, as in a solid solution, would usually lower the conductivity, and greatly if their masses differ widely.", "The supercells' electrons are smeared by 0.2 eV, which weakens any anomaly that comes from the Fermi surface.", "Wavevectors q are in the reciprocal axes of the conventional cell.", "The values leave out spin–orbit coupling.", "The remaining notes are on the crystal's structure and ground state.", "Without a U, r²SCAN can turn an insulating oxide or halide with moments into a metal.", "The magnetic orders were compared without spin–orbit coupling, which is strong on Ir, and can change which is lowest.", "r²SCAN can give a metal moments that are too large, or that the real one lacks, and can choose the wrong order."], "caution": "Some of these results are doubtful; see the notes after them.", "values": {"conductivity_W_per_m_K": null}, "structure": {"cell": {"a": 9.154, "b": 6.703, "c": 5.058, "beta": 118.6}, "sites": [["Ag", "2a", 0, 0, 0], ["Ir", "2d", 0, 0.5, 0.5], ["Cl", "4i", 0.2519, 0, 0.5087], ["F", "8j", 0.0809, 0.2966, 0.7997]], "relaxed_in": "r²SCAN", "starting_structure": "a calculated one, made by putting other elements into a structure from the Materials Project or the Crystallography Open Database and relaxing it with the learned potential PET-OMat"}, "ground_state": {"method": "r²SCAN", "program": "dft", "energy_above_hull_meV_per_atom": 0, "magnetic_order": "ferromagnetic", "kind_of_order_is_decided_in_this_method": false}, "notes_on_the_results": {"notes": ["The conductivity isn't settled, since at 300 K the calculated widths of its phonons are on average 9.9% of their frequencies, and we trust this perturbation theory only up to 8%. Without four-phonon scattering, whose calculated rates are unsure once they are so high, the mean width would be 4.0%. The fitted force constants give no imaginary phonon.", "The solution itself came to 0.74 W/(m K), as a mean over directions. That and the figures below may be far off, and count as no values. In our tests, crystals that were too anharmonic mostly came out at 0.4 to 0.9 times their measured conductivities, but CuI at 4 times. The force constants were fitted to the forces in 178 randomly displaced supercells, without the long-range forces of Born charges, which need a gap.", "By direction, the solution came to 0.99 W/(m K) along a, 0.54 along b and 0.46 along c, and its principal values are 0.46, 0.54 and 1.21. The lowest lies 4° from c.", "The forces are those of the ferromagnetic state that was calculated, at 0 K. Heat that the spins carry is left out, and so is their scattering of phonons. That scattering would lower the lattice's part, above all where the spins are disordered. In r²SCAN the crystal has no gap, or one of under 0.1 eV. Heat that electrons carry, which is most of a good metal's, is left out, and so is their scattering of phonons. In our test, InAs, InSb and black phosphorus, whose calculated gaps are under 0.1 eV, came within 13% of their measured conductivities. Cu, TiC and θ-TaN came within 15% of the lattice's part in published calculations that have that scattering, but W was 4 times as high. Al was about 2 to 3.5 times as high as published even without it. TiN, HfN, TaC and NbC, which were checked for their high values, were 4 to 9 times as high as published lattice parts.", "The heat capacity is 2.12 MJ/(m³ K). In displacements as large as classical thermal motion's, the cubic forces are 18% of the harmonic ones. The strongest bonds set that figure, which says little of a loosely held atom. Over all the modes, most of which carry little heat, the phonons' widths are on average 9.9% of their frequencies, and would be 4.0% without four-phonon scattering. Four-phonon collisions make 34% of the scattering of those that carry the heat.", "Half of the heat is carried by phonons below 39 cm⁻¹, and nine tenths below 160, in a spectrum that reaches 603 and whose widest gap runs from 344 to 510. Half is carried by free paths of over 2.5 nm, in modes that hold 3.8% of the heat capacity. Half is carried by phonons that are faster than 1.5 km/s, and half by those that live longer than 1.9 ps. These medians follow whichever modes still carry the heat, so more scattering can raise them. Those figures are of the mean over directions. In the worst one, half of the heat is carried by modes that hold 0.91% of the heat capacity, and the carriers' velocities have a median component that way of 0.99 km/s, and their lifetimes a median of 3.1 ps. In the best, those are 2.8%, 1.5 km/s and 1.3 ps.", "By frequency, in steps of 25 cm⁻¹ from zero, the shares of the heat are 27, 33, 5, 11, 4, 5, 6, 1 and 3%, with 3% above 225. By branch, counted from the lowest at each wavevector, the first 6 carry 21, 25, 17, 2, 1 and 3%, and the other 18 together 32%.", "These are the 8 modes with the largest shares of the heat on this mesh of 1,386 wavevectors, each with its number of equivalent wavevectors, its frequency, speed and lifetime, and their joint share: branch 3 at q = (0, 0, 1/11), ×2, 18 cm⁻¹, 3.0 km/s, 14 ps, 1.9%; branch 1 at q = (1/7, 0, −1/11), ×2, 9 cm⁻¹, 1.5 km/s, 38 ps, 1.3%; branch 3 at q = (1/7, 0, 0), ×2, 19 cm⁻¹, 3.3 km/s, 7.5 ps, 1.1%; branch 2 at q = (1/7, 0, 0), ×2, 8 cm⁻¹, 1.4 km/s, 33 ps, 1.0%; branch 3 at q = (1/7, 0, −1/11), ×2, 14 cm⁻¹, 2.1 km/s, 13 ps, 0.9%; branch 2 at q = (0, 1/9, 1/11), ×4, 17 cm⁻¹, 2.2 km/s, 7.3 ps, 0.9%; branch 2 at q = (0, 0, 1/11), ×2, 11 cm⁻¹, 1.6 km/s, 18 ps, 0.8%; branch 1 at q = (0, 1/9, 1/11), ×4, 11 cm⁻¹, 1.5 km/s, 13 ps, 0.7%. The modes nearest Γ also stand for the longer waves that the mesh misses, so their shares, and those of the lowest frequencies, depend on the mesh. The four-phonon rates are sampled at random, so the lifetime and share of a mode that is scattered mostly that way can be far off.", "It would be 62% higher without four-phonon scattering, the same with one isotope of each element, and the same by relaxation times, which treat every collision as resisting the flow. Tunnelling between modes gives 26% of it, or 0.19 W/(m K), which is left out of the shares of the heat above. Our own correction for the longest sound waves, which phono3py's mesh samples poorly, gives 5% of the conductivity. In grains of 100 nm, whose walls scatter every phonon, it is 0.70 W/(m K), or 95% as much. That includes 0.19 W/(m K) of tunnelling, which was calculated again with the walls' scattering added to the modes' widths. Of the heat in those grains, tunnelling aside, half is carried below 41 cm⁻¹ and nine tenths below 162, and the lowest three branches carry 60%. With tunnelling, the conductivity within such a grain is 0.94 W/(m K) along a, 0.53 along b and 0.43 along c. Tunnelling isn't calculated again for the mean values without four-phonon scattering and with one isotope of each element, but is held at 0.19 W/(m K).", "By the fitted force constants, the lowest optical mode at Γ is 56 cm⁻¹, with 100% of its kinetic energy on F; and the lowest mode of the waves that double the cell, at q = (1/2, 1/2, 1/2), is 31 cm⁻¹, with 38% of its kinetic energy on Ir, 37% on Ag, 14% on F and 11% on Cl. Under 40 cm⁻¹ the fit can be off by tens of cm⁻¹, and can hide a weak instability. A mode can be low because its atoms are heavy, so these shares needn't show which atom is held most loosely.", "At 300 K its phonons are strongly damped. Heat then also shifts their frequencies, which is left out, and can change the value by a third or more.", "A separate calculation of its harmonic spectrum, by frozen waves, found no imaginary mode at its own wavevectors.", "The remaining notes are on the crystal's structure and ground state.", "The crystal's relaxation began in space group P-1 with 8 atoms in the primitive cell, and ended within 0.03 Å of the higher symmetry of space group C2/m.", "The magnetic order is undecided, since the lowest states are too close to rank with confidence."]}, "run_times": {"this_property": ["Drawing of randomly displaced supercells: 1 s on 4 vCPUs (AMD EPYC).", "r²SCAN single point, 182 runs (spin-polarised): from 14 s (24 atoms, 36 k-points) to 2.5 min (40 atoms, 4×4×4 k-mesh) on 16 vCPUs, summing to 2.6 h.", "phono3py and FourPhonon, phonon Boltzmann transport with three-phonon scattering and randomly sampled four-phonon processes, after a fit of force constants to given forces (8 atoms, 1,386 three-phonon q-points): 6.0 min on 16 vCPUs (AMD EPYC).", "Together these used 43 vCPU-hours."]}}